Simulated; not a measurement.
{"subject": "Diffusion of one Co adatom on one layer of pseudomorphic Co on Cu(111)", "series": ["Adatoms on one layer of pseudomorphic Co on Cu(111), in which the adatom changes", "Co adatoms on Cu(111), with a pseudomorphic cap beneath them, in which the cap changes"], "substrate": "The cell has Co₁₆Cu₄₈ and one adatom, in 10.08 × 10.08 Å at 60°, and is 21.7 Å high. It was cut from the fcc crystal (a = 3.564 Å in PBEsol), with close-packed rows along x, and its lowest 32 atoms are held. The added element's arrangement is a chosen model, begun on the sites that continue the metal's own stacking, and wasn't compared with others, such as mixed, clustered or misfitted ones. In PBEsol the slab's moments of over 0.3 μB are all parallel. The clean slab was relaxed in each semilocal method, also from one random shake, which found nothing lower by over 0.02 eV. No other reconstruction was tried, whatever the real face does.", "method": {"PBEsol": "Plane-wave PAW in the DFT code, with a cutoff of 420 eV (the middle of a smooth one), 3 × 3 k-points centred on Γ, Gaussian smearing of 0.15 eV extrapolated to zero, and a dipole correction. Spin is collinear, with a free moment. Each site and saddle is converged to 0.03 eV/Å on DFT's own forces, and each saddle's DFT curvature along its path is negative or nearly zero, unless a doubt says otherwise. Forces had an SCF tolerance of 1e-6 eV an atom, which is looser than the default. Each energy had the default, and the program's search for lower electronic states. In a magnetic slab that search keeps the order of the slab's moments.", "r²SCAN+rVV10": "Converged in the same way at its own lattice constant (-0.1%), with a cutoff of 510 eV. Its points began at PBEsol's, and it had no search of its own for other sites or paths.", "RPBE": "Converged in the same way at its own lattice constant (+3.1%), with a cutoff of 420 eV. Its points began at PBEsol's, and it had no search of its own for other sites or paths.", "search": "The learned potential PET-OMat-S v1.0.0, corrected to this case's 10 PBEsol points, proposed the structures. From 6 unlike places it found 2 sites and traced 2 paths between sites, and 4 exchanges with one surface atom, of which DFT followed the lowest if it came within about 0.6 eV of the hops. Every energy here is DFT's, but which sites a saddle joins, and the stability of each point in other directions, rest on that corrected potential. An exchange that DFT didn't follow can still end far below the adatom's lowest site.", "left_out": "The energies have no zero-point or thermal part, and no spin–orbit coupling. The cell is neutral, and the surface has no defects but those named."}, "known_errors": ["No measurement on a strained, capped, alloyed or partly covered metal was compared. Against 87 measured barriers on flat faces, mostly of metals, r²SCAN+rVV10's median error is 26% (0.08 eV), more often too high than too low, which misses our mark of 20%. Between cases that share an adatom or a substrate and differ by over 0.1 eV, it has the right order in 169 of 186 pairs, with a mean error of 47% of the mean difference. The measurements have errors too, and those of different laboratories sometimes differ severalfold. On the 67 that all three have, the median errors are 25% in r²SCAN+rVV10, 26% in PBEsol and 19% in RPBE.", "Against 26 measured adsorption energies of metal atoms, nearly all on metals, r²SCAN+rVV10's median error is 26% (0.53 eV; always guessing the measured median gives 15%), and it binds too strongly in 21. That misses our mark of 10%.", "A harder search from other starts, begun on another potential, was made for 24 random cases of this sort. It changed none of 31 barriers by over 0.03 eV, and 2 more had a value in only one of the searches. Rearranged structures are only met by chance, and it met one over 0.1 eV below the usual search's lowest in 1 of those cases. In one its lowest site was 1.6 eV (20%) higher.", "In 15 random cases on flat metals, two more layers with a finer k-mesh and more vacuum changed barriers by a mean of 0.01 eV (2% of their mean size) and at most 0.03 eV, and adsorption energies by a mean of 0.04 eV (1% or less of their mean size) and at most 0.14 eV. In 1 case the larger cell gave no barrier. In one more the two cells' lowest sites were unlike structures, 2.8 eV apart.", "In 11 random cases on flat metals, a wider cell changed barriers by a mean of 0.01 eV (3% of their mean size) and at most 0.07 eV, and adsorption energies by a mean of 0.04 eV (1% of their mean size) and at most 0.11 eV. In one more the two cells' lowest sites were unlike structures, 1.1 eV apart."], "meanings": "An adsorption energy is from the clean slab and the free atom, and is negative where the atom binds. A barrier for hopping is the highest saddle on the lowest route that was found from the adatom's lowest site to a copy of it, less that site's energy. A structure counts as rearranged, and not as a site, if an atom of the slab has left its place, or if the adatom lies over 2 Å below where it would touch the slab from above (by covalent radii).", "energies_eV": {"barrier for hopping, in the easiest direction": {"PBEsol": 0.127, "r²SCAN+rVV10": 0.081, "RPBE": 0.096}, "adsorption energy": {"PBEsol": -5.055, "r²SCAN+rVV10": -4.406, "RPBE": -3.839}}, "agreement_between_methods": ["The barrier for hopping spans 0.046 eV among these 3 methods, or 45% of their mean size.", "The adsorption energy spans 1.216 eV among these 3 methods, or 27% of their mean size.", "They agree on the sign of each energy that more than one of them gives."], "rates_per_second": {"about": "At 25, 100, 250 and 400 °C, for crossing one copy of that saddle from the site that its barrier counts from, by transition-state theory with no tunnelling or recrossing. Every method takes PBEsol's prefactors, which treat the adatom alone, on a held slab, as a quantum harmonic oscillator. The prefactors haven't been checked against measurements, and an error of 0.1 eV in a barrier changes a rate 49-fold at 25 °C and 5.6-fold at 400 °C.", "hopping, in the easiest direction": {"prefactor": "3.0e12, 3.0e12, 3.0e12, 3.0e12 (from vibrations of 3.9, 3.9 and 7.2 THz at the site, and 5.0 and 7.3 THz across the saddle)", "note": "The barrier is under 3 kT from 100 °C in r²SCAN+rVV10 and RPBE, and from 250 °C in PBEsol. The motion is then no longer by separate hops, and the rate is only a scale.", "PBEsol": "2.1e10, 5.7e10, 1.8e11, 3.3e11", "r²SCAN+rVV10": "1.3e11, 2.4e11, 4.9e11, 7.3e11", "RPBE": "7.1e10, 1.5e11, 3.5e11, 5.6e11", "fastest_over_slowest": "6, 4.2, 2.8, 2.2"}}, "routes_in_PBEsol": {"barrier for hopping, in the easiest direction": "Routes of this height span the whole plane. On the corrected potential one of them has 2 moves, of 1.5 and 1.5 Å, and advances by (1.3, -2.2) Å."}, "sites_and_saddles_in_PBEsol": {"lowest site": {"place": "an hcp hollow (above an atom of the second layer)", "nearest_neighbours_A": "3 Co at 2.20", "height_over_the_clean_slab's_outermost_atom_A": 1.52, "most_displaced_atom_of_the_slab": "Co, by 0.13 Å", "adatom's_Bader_charge_e": 0.08, "adatom's_Hirshfeld_moment_muB_along_the_top_layer's": 2.12, "change_in_the_work_function_eV": -0.43, "atoms_around_the_adatom_A": "Co 0.00 0.00 0.00; Co 1.37 0.79 -1.53; Co -1.37 0.79 -1.53; Co 0.00 -1.58 -1.53; Co 0.00 2.90 -1.48; Co 2.51 -1.45 -1.48; Co -2.52 -1.45 -1.48; Cu 0.00 0.00 -3.52; Co 2.53 2.93 -1.52; Co -2.53 2.93 -1.52; Co 3.80 0.73 -1.52; Co -3.80 0.73 -1.52; Co -1.27 -3.66 -1.52; Co 1.27 -3.66 -1.52"}, "saddle of the hop": {"energy_over_the_lowest_site_eV": 0.127, "place": "a bridge", "nearest_neighbours_A": "2 Co at 2.15, 1 Co at 2.49", "height_over_the_clean_slab's_outermost_atom_A": 1.53, "most_displaced_atom_of_the_slab": "Co, by 0.20 Å", "adatom's_Bader_charge_e": 0.07, "adatom's_Hirshfeld_moment_muB_along_the_top_layer's": 2.14, "change_in_the_work_function_eV": -0.44, "adatom's_rough_share_of_the_motion_along_the_path": 0.92, "atoms_around_the_adatom_A": "Co 0.00 0.00 0.00; Co -1.45 -0.11 -1.58; Co 1.45 -0.11 -1.58; Co 0.00 2.01 -1.46; Co 0.00 -2.23 -1.45; Co 2.54 2.10 -1.51; Co -2.54 2.10 -1.51; Cu 0.00 -0.82 -3.53; Co -2.55 -2.33 -1.52; Co 2.55 -2.33 -1.52; Cu 1.26 1.35 -3.55; Cu -1.26 1.35 -3.55; Co -3.82 -0.12 -1.53; Co 3.82 -0.12 -1.53"}, "other site 1": {"energy_over_the_lowest_site_eV": 0.073, "place": "an fcc hollow (above no atom of the second layer)", "nearest_neighbours_A": "3 Co at 2.20", "height_over_the_clean_slab's_outermost_atom_A": 1.53, "most_displaced_atom_of_the_slab": "Co, by 0.12 Å", "adatom's_Bader_charge_e": 0.08, "adatom's_Hirshfeld_moment_muB_along_the_top_layer's": 2.13, "change_in_the_work_function_eV": -0.44, "atoms_around_the_adatom_A": "Co 0.00 0.00 0.00; Co 1.36 -0.79 -1.54; Co 0.00 1.57 -1.54; Co -1.36 -0.79 -1.53; Co 2.52 1.46 -1.49; Co 0.00 -2.91 -1.49; Co -2.52 1.46 -1.49; Cu 1.26 0.73 -3.55; Cu 0.00 -1.45 -3.55; Cu -1.26 0.73 -3.55; Co 3.80 -0.73 -1.54; Co 2.53 -2.92 -1.54; Co 1.26 3.66 -1.54; Co -1.27 3.66 -1.54; Co -2.54 -2.92 -1.54; Co -3.80 -0.73 -1.54"}}, "clean_surface": {"work_function_eV": {"PBEsol": 5.3, "r²SCAN+rVV10": 5.27, "RPBE": 4.99}, "top_layer's_d_band_centre_from_the_Fermi_level_eV": {"PBEsol": {"Co": -1.33}}, "largest_Hirshfeld_moment_of_an_atom_muB": {"PBEsol": 1.73, "r²SCAN+rVV10": 1.89, "RPBE": 1.78}}, "free_atom": {"moment_muB": {"PBEsol": 3.0, "r²SCAN+rVV10": 3.0, "RPBE": 3.0}}, "run_times": ["r²SCAN+rVV10 relaxation of a bulk metal in the DFT code (1 atoms): 8 s on 8 vCPUs (AMD EPYC).", "r²SCAN+rVV10 relaxation of a clean slab (64 atoms): 3,403 s on 16 vCPUs (AMD EPYC).", "PBEsol relaxation of a bulk metal in the DFT code (1 atoms): 7 s on 8 vCPUs (AMD EPYC).", "PBEsol relaxation of a clean slab, 2 runs (64 atoms): 29 to 159 s each on 16 vCPUs (AMD EPYC).", "search for sites and paths on the learned potential PET-OMat-S v1.0.0 (65 atoms): 98 s on 8 vCPUs (AMD EPYC).", "PBEsol single points that steer the search in the DFT code, 2 runs (65 atoms): 518 to 629 s each on 16 vCPUs (AMD EPYC, Intel Xeon).", "search for sites and paths on the learned potential PET-OMat-S v1.0.0, corrected to the DFT points so far, 2 runs (65 atoms): 86 to 171 s each on 8 vCPUs (AMD EPYC).", "PBEsol points that settle a minimum, and its search for lower states, in the DFT code, 2 runs (65 atoms): 343 to 1,048 s each on 16 vCPUs (AMD EPYC, Intel Xeon).", "PBEsol points that settle a saddle, and its search for lower states, in the DFT code (65 atoms): 520 s on 16 vCPUs (AMD EPYC).", "PBEsol single point of a clean slab, with the search for lower states, in the DFT code (64 atoms): 158 s on 16 vCPUs (AMD EPYC).", "PBEsol states of a free atom in the DFT code (1 atoms): 26 s on 8 vCPUs (AMD EPYC).", "PBEsol single points for the adatom's vibrations in the DFT code, 2 runs (65 atoms): 223 to 541 s each on 16 vCPUs (AMD EPYC, Intel Xeon).", "r²SCAN+rVV10 single point of a clean slab, with the search for lower states, in the DFT code (64 atoms): 1,396 s on 16 vCPUs (AMD EPYC).", "r²SCAN+rVV10 states of a free atom in the DFT code (1 atoms): 152 s on 8 vCPUs (AMD EPYC).", "r²SCAN+rVV10 points that settle a minimum, and its search for lower states, in the DFT code, 2 runs (65 atoms): 1,238 to 6,792 s each on 16 vCPUs (AMD EPYC, Intel Xeon).", "r²SCAN+rVV10 points that settle a saddle, and its search for lower states, in the DFT code (65 atoms): 3,040 s on 16 vCPUs (Intel Xeon).", "RPBE relaxation of a bulk metal in the DFT code (1 atoms): 6 s on 8 vCPUs (AMD EPYC).", "RPBE relaxation of a clean slab, 2 runs (64 atoms): 37 to 165 s each on 16 vCPUs (AMD EPYC).", "RPBE single point of a clean slab, with the search for lower states, in the DFT code (64 atoms): 207 s on 16 vCPUs (AMD EPYC).", "RPBE states of a free atom in the DFT code (1 atoms): 30 s on 8 vCPUs (AMD EPYC).", "RPBE points that settle a minimum, and its search for lower states, in the DFT code, 2 runs (65 atoms): 224 to 392 s each on 16 vCPUs (AMD EPYC, Intel Xeon).", "RPBE points that settle a saddle, and its search for lower states, in the DFT code (65 atoms): 1,262 s on 16 vCPUs (Intel Xeon)."]}